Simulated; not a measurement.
{"formula": "K2PtCl6", "space_group": "Fm-3m", "property": "electronic permittivity and Born charges", "method": {"name": "HSE06 perturbation theory, with the ions held, on the structure from r²SCAN+rVV10", "program": "dft", "known_error": "In our tests of HSE06 on 19 crystals without moments, the electronic permittivity was typically 2% from the measured one, and at worst 35% too low."}, "notes": ["The indices and the reflectance, at normal incidence, hold well below the gap and above the vibrations, and the polarisability is by Clausius and Mossotti's relation.", "Tensors have x along a and y in the plane of a and b, and a Born tensor is that of the atom at its site's listed position, with a row for each direction of the field.", "The structure's stability wasn't tested in HSE06.", "The values leave out spin–orbit coupling.", "The remaining notes are on the crystal's structure and ground state.", "In our tests on compounds of Rh, Ir, Pd, Pt or Au with oxygen or a halogen, the gap in r²SCAN+rVV10 was typically 30 to 50% narrower than HSE06's, which may itself be too wide.", "With spin–orbit coupling a gap in r²SCAN+rVV10 is usually too narrow, so it needn't be nearer the real one than the gap without."], "structure": {"cell": {"a": 9.661}, "sites": [["K", "8c", 0.25, 0.25, 0.25], ["Pt", "4a", 0, 0, 0], ["Cl", "24e", 0.2407, 0, 0]], "relaxed_in": "r²SCAN+rVV10", "starting_structure": "a measured one from the Crystallography Open Database"}, "values": {"electronic_permittivity": 3.21, "refractive_index": 1.79, "principal_refractive_indices": [1.793, 1.793, 1.793], "birefringence": 0.0, "reflectance_below_the_gap": 0.081, "electronic_polarisability_Å3_per_formula_unit": 22.9, "electronic_permittivity_tensor": [[3.21, 0, 0], [0, 3.21, 0], [0, 0, 3.21]], "born_charges_e": [{"site": "K", "mean": 1.24}, {"site": "Pt", "mean": 1.57}, {"site": "Cl", "mean": -0.68, "tensor": [[-1.42, 0, 0], [0, -0.31, 0], [0, 0, -0.31]]}]}, "measured": ["The measured refractive index is 1.823, in white light, by immersion in oils, on a powder (Swanson et al., NBS Circular 539, 1955).", "An index that is measured with visible or near-infrared light lies above its long-wavelength limit, and the more so the nearer the light is to the gap.", "Measured: refractive index 1.827 (at 589 nm).", "Measured: refractive index 1.825 (cubic, at 589 nm, approximate value)."], "ground_state": {"method": "r²SCAN+rVV10", "program": "dft", "energy_above_hull_meV_per_atom": 0, "magnetic_order": "none"}, "notes_on_the_results": {"notes": ["The remaining notes are on the crystal's structure and ground state.", "An estimate puts this formula's other structure higher. It rests on a stored DFT result in the DFT code's r²SCAN, shifted by a fit to the scale of the DFT code's r²SCAN+rVV10. Only the shift depends on a structure that a learned potential relaxed."]}, "run_times": {"this_property": ["HSE06 single point (9 atoms, 3×3×3 k-mesh): 12 s on 16 vCPUs (AMD EPYC).", "HSE06 DFPT permittivity and Born charges with their ground state (9 atoms, 3×3×3 k-mesh, 4×4×4 k-mesh for the field's response in a reduced basis, 8×8×8 k-mesh for the sum of the electric susceptibility, 2×2×2 k-mesh for the exact exchange in that response): 3.6 min on 16 vCPUs (AMD EPYC).", "Together these used 62 vCPU-minutes."]}}